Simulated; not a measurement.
{"formula": "GeN2I2", "space_group": "C2/m", "property": "spin–orbit splittings at the band edges", "method": {"name": "r²SCAN with spin–orbit coupling", "program": "dft", "known_error": "In our tests on 11 semiconductors with no atom heavier than tellurium, r²SCAN's split-off energies were typically 5% under the measured ones (in Carrier and Wei, arXiv:cond-mat/0403409), while its gaps are usually too narrow, and its spin splittings have had only one test against measurement (Sakano et al., arXiv:1205.3005)."}, "notes": ["The bands, and so the gap, were made self-consistent with spin–orbit coupling, with no atom moved.", "The crystal has an inversion, which with time reversal keeps every level twofold, so no band's spins are split.", "Coordinates of k are in the reciprocal axes of the conventional cell.", "The remaining notes are on the crystal's structure and ground state.", "The gap in r²SCAN+rVV10 is typically 20 to 30% too narrow, by our tests.", "With spin–orbit coupling a gap in r²SCAN+rVV10 is usually too narrow, so it needn't be nearer the real one than the gap without."], "values": {"r²SCAN_gap_without_the_coupling_eV": 2.43, "r²SCAN_gap_with_the_coupling_eV": 2.3, "valence_top_at": "near k = (0.27, 0.09, 0.29)", "conduction_bottom_at": "zone-boundary point k = (0, 0, 0.5)", "valence_spin_splitting_meV": 0, "valence_spin_splitting_coefficient_α_eV_Å": 0, "conduction_spin_splitting_meV": 0, "conduction_spin_splitting_coefficient_α_eV_Å": 0}, "structure": {"cell": {"a": 7.285, "b": 4.218, "c": 10.182, "beta": 97.7}, "sites": [["Ge", "2a", 0, 0, 0], ["N", "4i", 0.0627, 0, 0.4758], ["I", "4i", 0.3661, 0, 0.1737]], "relaxed_in": "r²SCAN+rVV10", "starting_structure": "a calculated one from the Alexandria database"}, "ground_state": {"method": "r²SCAN+rVV10", "program": "dft", "energy_above_hull_meV_per_atom": 26, "magnetic_order": "none"}, "notes_on_the_results": {"notes": ["Without the coupling, neither edge is a threefold level that lies clear of the other bands, so no split-off energy is given."]}, "run_times": {"this_property": ["r²SCAN single point, 2 runs (5 atoms): 9 s (72 k-points) and 18 s (243 k-points) on 4 vCPUs (Intel Xeon).", "r²SCAN single point with band energies, 5 runs (5 atoms, 72 k-points): from 8 s (bands at 45 k-points) to 13 s (bands at 101 k-points) on 4 vCPUs (Intel Xeon), summing to 49 s.", "r²SCAN+SOC single point with band energies (5 atoms, 72 k-points, with a search for the band edges over many further k-points): 9 s on 16 vCPUs (Intel Xeon).", "Together these used 7.5 vCPU-minutes."]}}